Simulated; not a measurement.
{"material": "amorphous ZrO₂ on monolayer MoTe₂", "family": "amorphous insulators on monolayer channels", "design": {"channel": "MoTe2", "host": "Zr", "guest": "Zr", "share": 0.4, "nitrogen": 0}, "what": "one periodic stack of amorphous ZrO₂ and monolayer MoTe₂, with two interfaces", "formula": "Mo12Zr45H8O94Te24", "method": "A stack is periodic, with one perfect trigonal prismatic sheet of 12 formula units between the two faces of a film of the insulator. The film was melted and quenched alone by the learned potential PET-MAD, with every mass set to 25 u, and four hydrogens on each face, which extra anions balance (two H₂O in an oxide). Restraints kept it within 21 Å, the anions apart, and each hydrogen on an anion near its face. That potential, with D3's dispersion, laid the sheet on the film and set the stack's height. Then r²SCAN+rVV10 relaxed its atoms for up to about eight steps at Γ, and r²SCAN at one other k-point lined up the sheet and the film's middle by the potentials at their atoms. The insulator's edges are medians over 6 cells of the glass alone, which PET-MAD quenched and r²SCAN relaxed. They are from PBE0 with 1/ε∞ of exact exchange, in one snapshot of PET-MAD's zero-point and 300 K vibrations. The sheet is cut from the 2H crystal, as r²SCAN+rVV10 relaxes that. Its edges are the free sheet's in HSE06, each moved as spin–orbit coupling moves r²SCAN's. The code is our DFT code, but for the crystal, the spin–orbit shifts and the glass's ε∞, which are VASP's.", "check_against_measurements": {"summary": "This method failed its check, against 20 barriers for holes by photoemission on MoS₂ and WS₂ of one or more layers. A change of insulator was 1.31 eV off (root mean square), where 0.5 was allowed and predicting no change gives 1.28. The values were 1.0 eV off, and the worst, one each of TiO₂ and ZnO, 2.5 eV. Three changes of channel on silica were 0.95 eV off, against 0.57. Six conduction edges by internal photoemission were from 0.4 eV too low to 1.4 eV too high. These figures are from before hydrogen was tethered to the anions in the melt. The channel's gap, which the barrier for electrons subtracts, is unchecked, as are the density, the permittivity and the bonds.", "properties": {}}, "caveats": ["The barriers rest on the dipoles of the film's faces, which the potential and the assumed amount of hydrogen set, and the standard errors leave that out. The potential feels no long-range field, and nothing keeps a film unpolarised. So a stack's barriers are for the film's middle, between faces whose own can differ by 2 eV. An insulator that is grown on a sheet may meet it quite differently, and its screening of the sheet's gap isn't included.", "A stack has a gap if r²SCAN gives it over 0.3 eV at its one k-point. The others are averaged in, and the mean is unsound if they are the majority.", "By our own rule, a cell is partly crystallised if its cations' strongest Bragg peak is over half a perfect crystal's. Glassy ones have 0.15 to 0.4 of it, and some lie between.", "The hybrid's gaps of these glasses can miss those of real films by about 2 eV either way. Silica's is 9.9 eV against a measured 8.9 (Afanas'ev and Stesmans, 2000).", "The quick quench leaves defects in some films, such as molecules of water, or silicon with under four anions."], "this_stack": {"electron_barrier_ev": 1.756, "hole_barrier_ev": 2.319, "r2scan_gap_at_one_k_point_ev": 1.494}, "mean_of_all_stacks": {"electron_barrier_ev": 1.382, "hole_barrier_ev": 2.693, "percent_with_a_gap": 100.0}, "partly_crystallised": false, "strongest_bragg_peak_of_the_cations": 0.272, "closest_pair_across_without_hydrogen": {"atoms": "Te–O", "angstrom": 2.96}, "hydrogens_on_no_anion": 0, "oxygens_with_two_or_more_hydrogens": 0, "quench_ps": 13.8, "structure_from_learned_potential": {"lattice_angstrom": [[12.271, 0.0, 0.0], [-6.135, 10.627, 0.0], [0.0, 0.0, 22.887]], "sites_fractional": [["Mo", 0.1464, 0.699, 0.0796], ["Te", 0.813, 0.3647, 0.9984], ["Te", 0.8127, 0.3632, 0.1551], ["Mo", 0.3168, 0.0321, 0.0758], ["Te", 0.9817, 0.6987, 0.9993], ["Te", 0.9793, 0.6993, 0.1573], ["Mo", 0.1497, 0.1979, 0.0748], ["Te", 0.815, 0.8635, 0.9978], ["Te", 0.814, 0.8646, 0.1552], ["Mo", 0.3159, 0.5337, 0.0762], ["Te", 0.9802, 0.198, 0.9975], ["Te", 0.9821, 0.1949, 0.1528], ["Mo", 0.4806, 0.8634, 0.077], ["Te", 0.1462, 0.5349, 0.0009], ["Te", 0.1478, 0.5291, 0.1563], ["Mo", 0.4853, 0.3649, 0.075], ["Te", 0.1485, 0.0301, 0.9969], ["Te", 0.1528, 0.0344, 0.1533], ["Mo", 0.6478, 0.6979, 0.0765], ["Te", 0.3171, 0.3666, 0.999], ["Te", 0.3195, 0.3662, 0.1518], ["Mo", 0.8138, 0.0295, 0.0756], ["Te", 0.4817, 0.6986, 0.9973], ["Te", 0.4815, 0.6974, 0.1555], ["Mo", 0.6475, 0.197, 0.0761], ["Te", 0.3117, 0.8611, 0.9995], ["Te", 0.3162, 0.8668, 0.1561], ["Mo", 0.8146, 0.5321, 0.0777], ["Te", 0.4821, 0.196, 0.9959], ["Te", 0.4827, 0.1997, 0.1543], ["Mo", 0.9817, 0.8656, 0.077], ["Te", 0.651, 0.5328, 0.9975], ["Te", 0.6468, 0.5313, 0.1554], ["Mo", 0.9796, 0.3639, 0.0767], ["Te", 0.646, 0.029, 0.9975], ["Te", 0.6497, 0.0311, 0.1546], ["O", 0.9532, 0.3767, 0.875], ["O", 0.6162, 0.6868, 0.6284], ["Zr", 0.4903, 0.9825, 0.6573], ["Zr", 0.8837, 0.2042, 0.8396], ["O", 0.534, 0.8425, 0.6791], ["Zr", 0.1301, 0.3958, 0.3265], ["O", 0.0891, 0.4004, 0.4165], ["O", 0.8003, 0.9199, 0.6876], ["O", 0.3438, 0.2656, 0.4696], ["O", 0.5148, 0.8648, 0.8042], ["Zr", 0.266, 0.9981, 0.3657], ["Zr", 0.1714, 0.9575, 0.5774], ["Zr", 0.1228, 0.5286, 0.8599], ["O", 0.8786, 0.2885, 0.6481], ["Zr", 0.7672, 0.1936, 0.3187], ["Zr", 0.1911, 0.4335, 0.5851], ["O", 0.0008, 0.8912, 0.7427], ["O", 0.7298, 0.5764, 0.6834], ["O", 0.1382, 0.8521, 0.6577], ["O", 0.949, 0.5466, 0.3706], ["O", 0.231, 0.6048, 0.6237], ["O", 0.7866, 0.7224, 0.2985], ["O", 0.2803, 0.4081, 0.3749], ["O", 0.2877, 0.0032, 0.5071], ["O", 0.772, 0.0339, 0.3196], ["Zr", 0.0151, 0.6164, 0.5097], ["O", 0.4542, 0.2535, 0.5592], ["Zr", 0.2026, 0.2411, 0.6841], ["O", 0.6023, 0.4424, 0.3567], ["O", 0.1765, 0.6385, 0.4642], ["O", 0.3852, 0.5521, 0.5686], ["O", 0.7575, 0.7926, 0.5141], ["Zr", 0.0264, 0.7825, 0.8173], ["Zr", 0.5167, 0.2571, 0.3239], ["Zr", 0.5393, 0.5479, 0.7037], ["O", 0.6452, 0.2996, 0.7135], ["O", 0.1639, 0.0718, 0.6466], ["O", 0.2408, 0.7183, 0.7148], ["Zr", 0.6528, 0.1824, 0.7781], ["O", 0.4091, 0.8593, 0.5877], ["O", 0.9377, 0.9177, 0.398], ["O", 0.6949, 0.8151, 0.392], ["O", 0.6308, 0.3263, 0.4623], ["Zr", 0.7613, 0.4579, 0.4083], ["O", 0.5045, 0.5767, 0.2914], ["O", 0.4898, 0.1746, 0.8196], ["O", 0.9913, 0.1554, 0.4606], ["O", 0.7803, 0.2133, 0.5205], ["O", 0.0404, 0.0077, 0.2752], ["O", 0.5023, 0.0277, 0.4925], ["O", 0.6579, 0.719, 0.7504], ["O", 0.5843, 0.5295, 0.5248], ["O", 0.858, 0.6585, 0.7803], ["O", 0.7044, 0.9765, 0.4642], ["Zr", 0.5274, 0.2598, 0.6373], ["Zr", 0.4296, 0.288, 0.7833], ["O", 0.7035, 0.1371, 0.8533], ["Zr", 0.8303, 0.7686, 0.7092], ["O", 0.2521, 0.4124, 0.4916], ["Zr", 0.2108, 0.3374, 0.8308], ["Zr", 0.9429, 0.2943, 0.4669], ["O", 0.1074, 0.8254, 0.3317], ["O", 0.2288, 0.4533, 0.8916], ["Zr", 0.1121, 0.679, 0.6479], ["Zr", 0.7983, 0.4898, 0.7376], ["O", 0.1562, 0.3859, 0.672], ["Zr", 0.8547, 0.1362, 0.6866], ["O", 0.2002, 0.1159, 0.3815], ["O", 0.7105, 0.3185, 0.3438], ["O", 0.6649, 0.0588, 0.7173], ["O", 0.293, 0.8643, 0.4076], ["O", 0.0242, 0.3709, 0.5466], ["Zr", 0.833, 0.0178, 0.3983], ["O", 0.0851, 0.672, 0.8564], ["Zr", 0.181, 0.2549, 0.4307], ["Zr", 0.008, 0.0313, 0.7946], ["O", 0.5821, 0.1354, 0.2831], ["Zr", 0.6493, 0.8826, 0.7544], ["O", 0.5709, 0.4536, 0.7693], ["O", 0.7785, 0.635, 0.4143], ["O", 0.0676, 0.2072, 0.3509], ["Zr", 0.1883, 0.1788, 0.296], ["O", 0.9786, 0.5445, 0.5925], ["O", 0.9428, 0.3196, 0.2823], ["Zr", 0.8393, 0.3559, 0.5808], ["O", 0.758, 0.3798, 0.8126], ["O", 0.4164, 0.7479, 0.4721], ["O", 0.3818, 0.9527, 0.8652], ["O", 0.511, 0.43, 0.6349], ["O", 0.8892, 0.4422, 0.479], ["O", 0.1825, 0.329, 0.2604], ["O", 0.4076, 0.6016, 0.6941], ["O", 0.2241, 0.5943, 0.3512], ["O", 0.047, 0.1839, 0.8498], ["Zr", 0.4658, 0.1814, 0.4811], ["O", 0.1975, 0.8841, 0.7817], ["Zr", 0.6378, 0.6292, 0.3555], ["O", 0.2495, 0.3033, 0.5976], ["O", 0.2823, 0.6435, 0.8089], ["Zr", 0.712, 0.5797, 0.5864], ["Zr", 0.9554, 0.8509, 0.3204], ["O", 0.3268, 0.087, 0.2922], ["Zr", 0.4085, 0.3946, 0.5396], ["O", 0.3669, 0.0485, 0.6355], ["Zr", 0.9064, 0.7939, 0.4718], ["O", 0.0207, 0.1509, 0.7157], ["O", 0.7876, 0.0462, 0.6016], ["O", 0.8274, 0.0101, 0.7967], ["O", 0.8229, 0.1953, 0.3992], ["O", 0.8615, 0.6403, 0.5274], ["Zr", 0.2996, 0.5619, 0.4309], ["O", 0.0414, 0.7492, 0.447], ["O", 0.6068, 0.1377, 0.609], ["O", 0.3842, 0.2206, 0.7007], ["O", 0.595, 0.8398, 0.5565], ["O", 0.0253, 0.9238, 0.5305], ["Zr", 0.2375, 0.5489, 0.7247], ["O", 0.855, 0.7723, 0.6217], ["Zr", 0.3241, 0.851, 0.4963], ["Zr", 0.1203, 0.6825, 0.3803], ["O", 0.4155, 0.9904, 0.7355], ["Zr", 0.4449, 0.7124, 0.6136], ["O", 0.4899, 0.6088, 0.4199], ["O", 0.7087, 0.4066, 0.6001], ["O", 0.4425, 0.1444, 0.392], ["O", 0.3949, 0.3139, 0.2883], ["O", 0.3539, 0.3036, 0.8636], ["O", 0.2049, 0.1334, 0.7703], ["Zr", 0.6495, 0.0385, 0.5372], ["O", 0.0062, 0.9131, 0.8571], ["Zr", 0.5974, 0.7716, 0.4678], ["O", 0.9719, 0.5662, 0.7072], ["Zr", 0.336, 0.83, 0.7941], ["O", 0.1197, 0.4181, 0.7881], ["O", 0.3219, 0.3828, 0.753], ["O", 0.8512, 0.2434, 0.7616], ["Zr", 0.2465, 0.009, 0.7109], ["Zr", 0.7585, 0.8659, 0.5983], ["O", 0.1631, 0.7758, 0.5573], ["H", 0.4313, 0.5844, 0.2983], ["H", 0.4243, 0.4048, 0.2899], ["H", 0.5223, 0.0576, 0.2648], ["H", 0.9592, 0.2853, 0.2471], ["H", 0.8197, 0.3922, 0.8427], ["H", 0.4391, 0.0898, 0.8407], ["H", 0.402, 0.3446, 0.8983], ["H", 0.4584, 0.9617, 0.8817]]}, "structure_after_r2scan": {"lattice_angstrom": [[12.271, 0.0, 0.0], [-6.135, 10.627, 0.0], [0.0, 0.0, 22.887]], "sites_fractional": [["Mo", 0.1819, 0.7595, 0.0802], ["Te", 0.8469, 0.4266, 0.9993], ["Te", 0.8509, 0.4262, 0.157], ["Mo", 0.3526, 0.0932, 0.0802], ["Te", 0.0173, 0.7601, 0.0005], ["Te", 0.0157, 0.7614, 0.1586], ["Mo", 0.1879, 0.2626, 0.076], ["Te", 0.8502, 0.9221, 0.9979], ["Te", 0.8485, 0.9246, 0.1566], ["Mo", 0.3521, 0.5926, 0.0772], ["Te", 0.0156, 0.2572, 0.9982], ["Te", 0.0156, 0.2562, 0.1513], ["Mo", 0.5169, 0.924, 0.08], ["Te", 0.1829, 0.5948, 0.0006], ["Te", 0.182, 0.5883, 0.1562], ["Mo", 0.5214, 0.4265, 0.079], ["Te", 0.1865, 0.0923, 0.9994], ["Te", 0.1863, 0.0982, 0.1553], ["Mo", 0.6833, 0.7578, 0.078], ["Te", 0.3584, 0.4284, 0.9996], ["Te", 0.3535, 0.4274, 0.1557], ["Mo", 0.8482, 0.0872, 0.0757], ["Te", 0.5179, 0.7605, 0.9992], ["Te", 0.5168, 0.7565, 0.1577], ["Mo", 0.6849, 0.2586, 0.0786], ["Te", 0.3497, 0.9252, 0.0028], ["Te", 0.3506, 0.9249, 0.159], ["Mo", 0.8506, 0.5938, 0.0793], ["Te", 0.5175, 0.2575, 0.0004], ["Te", 0.521, 0.2604, 0.1582], ["Mo", 0.0172, 0.9272, 0.0785], ["Te", 0.6855, 0.5923, 0.9994], ["Te", 0.6841, 0.5931, 0.1585], ["Mo", 0.0136, 0.4248, 0.0763], ["Te", 0.68, 0.0893, 0.9994], ["Te", 0.6888, 0.0925, 0.1564], ["O", 0.9548, 0.3861, 0.8737], ["O", 0.6046, 0.6721, 0.6288], ["Zr", 0.4817, 0.9702, 0.6575], ["Zr", 0.9034, 0.2223, 0.8331], ["O", 0.5253, 0.8297, 0.6788], ["Zr", 0.1226, 0.379, 0.3252], ["O", 0.0798, 0.382, 0.4154], ["O", 0.7893, 0.9056, 0.6869], ["O", 0.3342, 0.2506, 0.4688], ["O", 0.5007, 0.8543, 0.8027], ["Zr", 0.2569, 0.9819, 0.3649], ["Zr", 0.159, 0.9407, 0.5761], ["Zr", 0.1316, 0.525, 0.8619], ["O", 0.8742, 0.2686, 0.6442], ["Zr", 0.7567, 0.174, 0.3179], ["Zr", 0.18, 0.4187, 0.5851], ["O", 0.9889, 0.8763, 0.7433], ["O", 0.7174, 0.5651, 0.6834], ["O", 0.1291, 0.8372, 0.657], ["O", 0.9383, 0.5298, 0.3701], ["O", 0.2197, 0.5901, 0.6257], ["O", 0.7777, 0.7065, 0.2991], ["O", 0.2723, 0.393, 0.3758], ["O", 0.2772, 0.988, 0.5066], ["O", 0.7654, 0.0159, 0.3198], ["Zr", 0.0053, 0.5984, 0.5091], ["O", 0.4467, 0.2419, 0.5579], ["Zr", 0.1957, 0.2257, 0.6836], ["O", 0.5959, 0.4272, 0.3548], ["O", 0.1649, 0.6207, 0.4627], ["O", 0.3738, 0.5376, 0.5689], ["O", 0.7467, 0.7739, 0.5148], ["Zr", 0.0199, 0.7738, 0.8176], ["Zr", 0.508, 0.2403, 0.3222], ["Zr", 0.5274, 0.5351, 0.7038], ["O", 0.6209, 0.2809, 0.7191], ["O", 0.1548, 0.0574, 0.6437], ["O", 0.2099, 0.6892, 0.7196], ["Zr", 0.6521, 0.1701, 0.7817], ["O", 0.4006, 0.8469, 0.588], ["O", 0.927, 0.8991, 0.3968], ["O", 0.6845, 0.7968, 0.3932], ["O", 0.6214, 0.3087, 0.4618], ["Zr", 0.7515, 0.4397, 0.4072], ["O", 0.4952, 0.5626, 0.2915], ["O", 0.4831, 0.1535, 0.8191], ["O", 0.9808, 0.1378, 0.4593], ["O", 0.7714, 0.1955, 0.52], ["O", 0.0343, 0.9913, 0.2735], ["O", 0.4912, 0.0113, 0.4916], ["O", 0.6465, 0.7072, 0.7507], ["O", 0.5747, 0.5151, 0.5254], ["O", 0.8492, 0.6461, 0.7823], ["O", 0.6931, 0.9584, 0.4644], ["Zr", 0.5174, 0.2454, 0.6359], ["Zr", 0.4384, 0.2764, 0.7797], ["O", 0.723, 0.1408, 0.8534], ["Zr", 0.8187, 0.7554, 0.7096], ["O", 0.2421, 0.3966, 0.4918], ["Zr", 0.2171, 0.3278, 0.8323], ["Zr", 0.9331, 0.2779, 0.4656], ["O", 0.0989, 0.8091, 0.3313], ["O", 0.2262, 0.4395, 0.8937], ["Zr", 0.0957, 0.6604, 0.6484], ["Zr", 0.7791, 0.4768, 0.7396], ["O", 0.1502, 0.3704, 0.6725], ["Zr", 0.8436, 0.1171, 0.6861], ["O", 0.1894, 0.0968, 0.3813], ["O", 0.7006, 0.3003, 0.3427], ["O", 0.654, 0.0468, 0.7182], ["O", 0.2822, 0.8477, 0.4077], ["O", 0.0158, 0.3569, 0.5444], ["Zr", 0.8226, 0.9997, 0.3987], ["O", 0.1149, 0.6823, 0.8492], ["Zr", 0.1713, 0.2379, 0.4296], ["Zr", 0.9995, 0.0208, 0.7932], ["O", 0.5686, 0.1116, 0.2854], ["Zr", 0.6369, 0.8701, 0.7555], ["O", 0.5721, 0.448, 0.7696], ["O", 0.7668, 0.616, 0.4151], ["O", 0.0626, 0.1922, 0.3495], ["Zr", 0.1822, 0.1623, 0.2939], ["O", 0.9701, 0.5256, 0.5913], ["O", 0.9339, 0.3045, 0.2842], ["Zr", 0.8276, 0.3376, 0.5804], ["O", 0.747, 0.3669, 0.8148], ["O", 0.4052, 0.7314, 0.4724], ["O", 0.3695, 0.9382, 0.8642], ["O", 0.5013, 0.4163, 0.6355], ["O", 0.8781, 0.4244, 0.4783], ["O", 0.1797, 0.3158, 0.2597], ["O", 0.397, 0.5894, 0.6939], ["O", 0.2139, 0.5774, 0.3506], ["O", 0.0474, 0.1767, 0.8482], ["Zr", 0.4548, 0.1655, 0.4805], ["O", 0.1874, 0.878, 0.7814], ["Zr", 0.6284, 0.6126, 0.3551], ["O", 0.241, 0.2899, 0.5968], ["O", 0.2863, 0.6243, 0.807], ["Zr", 0.703, 0.5655, 0.5866], ["Zr", 0.9478, 0.8356, 0.3186], ["O", 0.3172, 0.0722, 0.2913], ["Zr", 0.3973, 0.3808, 0.5387], ["O", 0.3625, 0.0393, 0.6344], ["Zr", 0.8938, 0.7743, 0.4706], ["O", 0.0124, 0.1369, 0.7132], ["O", 0.7741, 0.0286, 0.6011], ["O", 0.822, 0.0049, 0.7911], ["O", 0.8105, 0.1767, 0.3989], ["O", 0.8522, 0.6232, 0.5282], ["Zr", 0.2886, 0.5448, 0.4305], ["O", 0.0293, 0.7308, 0.4462], ["O", 0.6005, 0.128, 0.6086], ["O", 0.3735, 0.2065, 0.6993], ["O", 0.5838, 0.8232, 0.5561], ["O", 0.0137, 0.9058, 0.5292], ["Zr", 0.2262, 0.5308, 0.7248], ["O", 0.8451, 0.7582, 0.6222], ["Zr", 0.3138, 0.8349, 0.4956], ["Zr", 0.1096, 0.6653, 0.3792], ["O", 0.3908, 0.9585, 0.7325], ["Zr", 0.4346, 0.6989, 0.6138], ["O", 0.4795, 0.5915, 0.4207], ["O", 0.7005, 0.393, 0.6028], ["O", 0.4325, 0.1292, 0.3912], ["O", 0.3865, 0.2996, 0.2895], ["O", 0.3586, 0.2898, 0.8604], ["O", 0.1929, 0.1174, 0.7662], ["Zr", 0.6386, 0.022, 0.5362], ["O", 0.0002, 0.9043, 0.8565], ["Zr", 0.5859, 0.7525, 0.4686], ["O", 0.9477, 0.5497, 0.7042], ["Zr", 0.3128, 0.8072, 0.7956], ["O", 0.1111, 0.3986, 0.7913], ["O", 0.3234, 0.3714, 0.7534], ["O", 0.8467, 0.2406, 0.7562], ["Zr", 0.2364, 0.9946, 0.7093], ["Zr", 0.7473, 0.85, 0.5979], ["O", 0.153, 0.7593, 0.5561], ["H", 0.4274, 0.5807, 0.2931], ["H", 0.4136, 0.3901, 0.2918], ["H", 0.5082, 0.0356, 0.2658], ["H", 0.9499, 0.2797, 0.2458], ["H", 0.8096, 0.3856, 0.8453], ["H", 0.4285, 0.0675, 0.8404], ["H", 0.3869, 0.2756, 0.8977], ["H", 0.4425, 0.9422, 0.8824]]}, "definitions": "The barrier for holes is the channel's valence edge less the insulator's, and that for electrons is the insulator's conduction edge less the channel's. By our own rule, the glass's valence edge passes over one filled level for every 20 anions, which in oxides usually puts it 0.2 to 0.7 eV under the highest, and with nitrogen can put it further. Its conduction edge passes over up to as many empty levels that are spread over fewer than ten atoms.", "run_times": ["r²SCAN and HSE06 on the channel in our DFT code, 2 runs (3 to 12 atoms): 17 to 235 s each on 16 vCPUs (AMD EPYC, Intel Xeon).", "melt, quench and vibrations of the glass with PET-MAD, 6 runs (99 atoms): 888 to 1,535 s each on 4 vCPUs (AMD EPYC, Intel Xeon).", "r²SCAN relaxation of the glass in our DFT code, 6 runs (99 atoms): 70 to 394 s each on 16 vCPUs (AMD EPYC, Intel Xeon).", "levels of the glass in our DFT code, once with HSE06 and twice with dielectric-dependent PBE0, 6 runs (99 atoms): 195 to 486 s each on 16 vCPUs (AMD EPYC, Intel Xeon).", "melt and quench of the film with PET-MAD, 16 runs (147 atoms): 2,416 to 3,222 s each on 4 vCPUs (AMD EPYC).", "relaxation of the sheet on the film with PET-MAD and D3, 16 runs (183 atoms): 358 to 767 s each on 4 vCPUs (AMD EPYC).", "r²SCAN+rVV10 relaxation of the stack in our DFT code, 16 runs (183 atoms): 97 to 179 s each on 16 vCPUs (AMD EPYC)."]}